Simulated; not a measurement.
{"title": "H₂S breaking the Si–O back bond of (*O)₂SiF₂, on α-cristobalite SiO₂(101) with 4.9 single silanols per nm² (after 1 HF)", "sort": "cleavage of a back bond", "process": "chemical etching, by neutral molecules or atoms in a vacuum, with no ions, light or solvent", "equation": "(*O)₂SiF₂ + H₂S(g) → (*O)SiF₂(SH) + *OH", "notation": "A star marks an atom that is bound to the rest of the solid, a dot a dangling bond, and (g) one molecule or atom in the gas.", "surface": "α-cristobalite SiO₂(101) with 4.9 single silanols per nm². On the reacting Si atom, F took the place of OH. The surface had already been through (*O)₃SiF + HF(g) → (*O)₂SiF₂ + *OH. Each earlier step gave the lowest such product that a search found, whatever its barrier.", "molecules": ["H₂S, hydrogen sulfide"], "series": [{"series": "A molecule breaks one of a surface atom's bonds (the proton's relay: none; the surface: α-cristobalite SiO₂(101) with 4.9 single silanols per nm²; the site: 1; the bond: to *O (a back bond); the atom's end groups: F₂; the atom's bonds to the solid: 2; the earlier steps: 1 × HF)", "what_changes": "the etchant", "here": "H₂S"}, {"series": "A molecule breaks one of a surface atom's bonds (the etchant: H₂S; the proton's relay: none; the atom's end groups: F₂; the atom's bonds to the solid: 2; the earlier steps: 1 × HF; the kind of bond: one to the solid)", "what_changes": "the surface and its site", "here": "α-cristobalite SiO₂(101) with 4.9 single silanols per nm²; site 1; (*O)₂SiF₂; bond to *O (a back bond)"}, {"series": "A molecule breaks one of a surface atom's bonds (the etchant: H₂S; the proton's relay: none; the surface: α-cristobalite SiO₂(101) with 4.9 single silanols per nm²; the site: 1; the atom's end groups at first: F; the kind of bond: one to the solid; the earlier steps' gas: HF)", "what_changes": "the number of earlier steps on that atom", "here": "1, (*O)₂SiF₂, bond to *O (a back bond)"}], "method": {"slab": "The slab was cut from the bulk crystal, with two sheets of tetrahedra. Its lowest layers are held at the bulk's places, and their cut bonds are capped with H. Its top was annealed with the learned potential PET-MAD-S 1.6, and r²SCAN+rVV10 then chose among several forms. For this record DFT relaxed all but the 40 held atoms of the slab's 113 (Si₃₂H₁₆O₆₃F₂), in a periodic cell of 12.86 by 12.86 Å at 99° (1.63 nm²) that is 22.5 Å high. The cell's sides and the held atoms' places were set beforehand, with our DFT code, another plane-wave PAW code.", "dft": "Plane-wave PAW DFT in VASP 6.6.1, with a cutoff of 500 eV, the Γ point alone, Gaussian smearing of 0.01 eV and a dipole correction. Each gas is one molecule in a box, at the same cutoff. The PAW datasets are VASP's F_GW_new, H_GW, O_GW_new, S_h and Si, whose projectors are applied in real space on slabs. Structures were converged on r²SCAN+rVV10's own forces, to 0.03 eV/Å unless a doubt says otherwise, by our optimiser, in which a learned potential only chooses the next point. Each energy is then a single point from a fresh start, with its total moment held at a whole number. Where a closed shell on a slab had orbitals that polarise easily, or a narrow gap, a start with opposed moments was tried too, and a triplet if that won, if the gap was narrow or, in r²SCAN+rVV10, if one atom had filled and empty levels close together. A molecule with a small gap was tried at other total moments. Other methods began from r²SCAN+rVV10's moments, and on a slab kept an open shell's total. The lowest state is given, and that search can miss a lower one. The values in HSE06-D3(BJ), rev-vdW-DF2 and RPBE are such single points on r²SCAN+rVV10's structures, and not those methods' own minima or saddles. RPBE has no dispersion term, so can put a state that dispersion binds, as it does a large adsorbed molecule, far too high. Short launches in RPBE start each run, seed its spins, and print the charges of r²SCAN+rVV10's orbitals, which they then hold still. Their energies and forces, of which VASP can warn, aren't used. HSE06's exact exchange is on VASP's coarser grid (PRECFOCK = Fast), which by an estimate puts about 1% of such cases off by 0.02 to 0.05 eV, or over 10% of a small value.", "search": "Paths were searched with the potential PET-MAD (PET-MAD-S 1.6, learned from r²SCAN without spin), with D3(BJ) added. From 2 choices of reacting atoms it relaxed 179 poses with the bonds half made, tried to climb from 26 of them to saddles, and drove the bonds from 16 other starts, and found 42 paths, repeats included. 7 of the lowest paths were then tried in DFT. The record gives one that runs downhill from the gas if there is one, and otherwise the lowest, preferring those without side reactions. Each saddle has a negative curvature in DFT, and was followed down on both sides. A lower path, or another reaction altogether, may exist. Any barrier between the gas and the path's start wasn't searched for in DFT. Beside those counts, a second search from 40 new starts, with another learned potential, offered DFT two further paths. The lowest product was also sought by a second search, from new starts.", "clusters": "A value “on a cluster” is the slab's in HSE06-D3(BJ), plus the named method's less HSE06-D3(BJ)'s on H6F2O2SSi2, which is cut from each structure around the reacting atoms, with H on its 4 cut bonds. A gas is its own cluster. Those runs are PySCF's, all-electron and scalar-relativistic (X2C), with density fitting and no counterpoise correction. The functionals are in x2c-TZVPPall with added diffuse functions, and the VV10 and rVV10 terms are evaluated on densities that were converged without them. CCSD(T) is on restricted Hartree–Fock orbitals in x2c-TZVPPall, with a frozen core, and without the empty natural orbitals that MP2 and HSE06 hardly fill. MP2 adds those orbitals and the step to x2c-QZVPPall with diffuse functions, without extrapolating. Whatever the cluster leaves out, such as most of a molecule's binding by dispersion, stays the hybrid's. As a test of the cut, the change from r²SCAN+rVV10 to HSE06-D3(BJ) in the barrier differs by 0.00 eV between cluster and slab, or 0% of that value. In six steps of deposition, ωB97M-V's values on a cluster lay a mean 0.07 eV (6%) from its values on the whole slab in our DFT code, mostly binding more, and 0.19 eV (25%) for one adsorption.", "zero_point_terms": "They are harmonic, from the vibrations of 9 atoms at and around the reacting bonds, with all the others held. DFT's are from central differences of 0.03 Å, which soften the turning of an X–H, so that a free H₂'s or HF's reads up to about 200i cm⁻¹. "}, "known_errors": ["Where 17 saddles from the same search were set against experiments, mostly for small molecules on silicon and metals, r²SCAN+rVV10's energy from the gas was off by 0.38 eV on average (70% of their mean size), and too low in 16. Against seven measured activation energies of eliminations from silanes, halodisilanes and germanes in the gas, r²SCAN+rVV10 with zero-point terms was off by 0.18 eV on average (8%), and missed our mark on the changes between like reactions (0.28 eV off, or about 100% of their mean size). On those molecules ωB97M-V (7%) and CCSD(T) (5%) met our marks. The highest step of one atom's removal didn't predict the measured activation energies of eight whole etches of Si and SiO₂, and missed our mark. Three of those, all by halogens or their atoms, had a stage for which no path to a stable product was found, and the other five were off by 0.8 eV on average (about 80%). These checks, and any counts of repeated searches, are from calculations in our DFT code, another code. The quickest 26 of 28 steps that were searched afresh in both codes had the same sort of outcome, though in one a search found only a part of the path. Their r²SCAN+rVV10 barriers and other energies differed by a mean 0.018 eV (under 2%), and by at most 0.05 eV but for two reaction energies (0.13 and 0.28 eV), whose searches probably found different products. The other 2 weren't compared.", "In a random 44 steps with a whole barrier, a harder search from another seed moved that by a mean 0.04 eV (3%), and lowered no highest saddle by over 0.05 eV, but in two it found only a barrier 0.3 or 0.5 eV (5 or 48%) higher. Of eight with a partial or stray path, it lowered one by 1.05 eV (75% of those barriers' mean). Of 11 with no barrier, it gave a saddle in one. ", "Energies are electronic ones, extrapolated to no smearing, with no zero-point, thermal or entropy terms and no spin–orbit coupling. They hold for this slab and coverage, and the slab's size wasn't varied for this case.", "A surface that earlier steps prepared may not be in its lowest form. "], "doubts": ["Some of these results are doubtful; see the notes after them."], "reacting_bonds": {"mechanism_searched": "The reacting Si atom gains SH, and the O atom from which it parts gains H.", "site_and_mechanism": "directly", "bonds_to_form": ["Si81–S114", "O85–H115"], "bonds_to_break": ["S114–H115", "Si81–O85"]}, "outcome": "One saddle was found on the path.", "values": [{"quantity": "barrier", "definition": "The energy of the saddle less that of the adsorbed complex. The path itself starts 1.10 eV above the latter, and no barrier between those two was calculated.", "eV": {"r²SCAN+rVV10": 1.75, "CCSD(T) on a cluster": 2.13, "HSE06-D3(BJ)": 1.8, "rev-vdW-DF2": 1.66, "RPBE": 1.9, "ωB97M-V on a cluster": 1.97}, "agreement": "The slab's 3 methods with dispersion span 0.14 eV, or 8% of r²SCAN+rVV10's value.", "zero_point_term_to_add_eV": {"r²SCAN+rVV10": -0.07}}, {"quantity": "saddle's energy from the gas", "definition": "The energy of the saddle less that of the reactants apart. It's negative where the saddle lies below the gas's level.", "eV": {"r²SCAN+rVV10": 1.26, "CCSD(T) on a cluster": 1.63, "HSE06-D3(BJ)": 1.3, "rev-vdW-DF2": 1.17, "RPBE": 1.74, "ωB97M-V on a cluster": 1.47}, "agreement": "The slab's 3 methods with dispersion agree on the sign, and span 0.13 eV, or 10% of r²SCAN+rVV10's value. RPBE, without dispersion, has the same sign as r²SCAN+rVV10.", "zero_point_term_to_add_eV": {"r²SCAN+rVV10": -0.01}}, {"quantity": "reverse barrier", "definition": "The energy of the saddle less that of the path's end.", "eV": {"r²SCAN+rVV10": 0.85, "CCSD(T) on a cluster": 1.07, "HSE06-D3(BJ)": 0.89, "rev-vdW-DF2": 0.76, "RPBE": 0.81, "ωB97M-V on a cluster": 1.01}, "agreement": "The slab's 3 methods with dispersion span 0.13 eV, or 15% of r²SCAN+rVV10's value.", "zero_point_term_to_add_eV": {"r²SCAN+rVV10": -0.13}}, {"quantity": "adsorption energy", "definition": "The energy of the adsorbed complex less that of the reactants apart. It's negative where the gas binds, before it reacts. Only places near the reacting sites were searched.", "eV": {"r²SCAN+rVV10": -0.49, "CCSD(T) on a cluster": -0.5, "HSE06-D3(BJ)": -0.51, "rev-vdW-DF2": -0.49, "RPBE": -0.16, "ωB97M-V on a cluster": -0.5}, "agreement": "The slab's 3 methods with dispersion agree on the sign, and span 0.02 eV, or 4% of r²SCAN+rVV10's value. RPBE, without dispersion, has the same sign as r²SCAN+rVV10.", "zero_point_term_to_add_eV": {"r²SCAN+rVV10": 0.06}}, {"quantity": "reaction energy", "definition": "The energy of the path's end less that of the reactants apart. It's negative where the step releases energy. The product is the minimum in which this path ends, and may not be the lowest.", "eV": {"r²SCAN+rVV10": 0.41, "CCSD(T) on a cluster": 0.57, "HSE06-D3(BJ)": 0.4, "rev-vdW-DF2": 0.41, "RPBE": 0.94, "ωB97M-V on a cluster": 0.46}, "agreement": "The slab's 3 methods with dispersion agree on the sign, and span 0.01 eV, or 2% of r²SCAN+rVV10's value. RPBE, without dispersion, has the same sign as r²SCAN+rVV10.", "zero_point_term_to_add_eV": {"r²SCAN+rVV10": 0.13}}, {"quantity": "reaction energy to the lowest product found", "definition": "The same equation's energy, to the lowest product of a separate search over sites and conformers, which a learned potential proposed and DFT relaxed. No path to that product was calculated. This case's series take this value. Its route or site: directly. In it O78 is bonded to H115 and Si54; Si81 is bonded to F111, F112, O85 and S114; S114 is bonded to H116 and Si81; H115 is bonded to O78.", "eV": {"r²SCAN+rVV10": 0.29, "HSE06-D3(BJ)": 0.23, "rev-vdW-DF2": 0.25, "RPBE": 0.49}, "agreement": "The slab's 3 methods with dispersion agree on the sign, and span 0.06 eV, or 21% of r²SCAN+rVV10's value. RPBE, without dispersion, has the same sign as r²SCAN+rVV10."}], "rate_constants": {"about": "log₁₀ of rates in s⁻¹ over one saddle at one site, by harmonic transition-state theory. Each takes its method's energies, and r²SCAN+rVV10's quantum vibrations of the atoms that the zero-point terms cover, with those under 50 cm⁻¹ raised to that. The spread is that of the methods with dispersion. It isn't the whole error, since tunnelling, other paths, anharmonic motion and the other atoms' entropy are left out. None is given where a barrier is too low for the theory, or from a molecule that the method binds by under 3kT. They haven't been checked against measurements, and aren't rates of growth or etching.", "tables": [{"of": "From the gas over the saddle. It's for a free site and an ideal gas at 1 Torr, and holds while adsorbed molecules mostly desorb again. None is given where they would mostly fill the site.", "rates": [{"celsius": 25, "log10_per_second": {"r²SCAN+rVV10": -19.6, "CCSD(T) on a cluster": -25.8, "HSE06-D3(BJ)": -20.1, "rev-vdW-DF2": -18.0, "RPBE": -27.7, "ωB97M-V on a cluster": -23.1}, "spread_in_decades": 7.8}, {"celsius": 250, "log10_per_second": {"r²SCAN+rVV10": -10.5, "CCSD(T) on a cluster": -14.0, "HSE06-D3(BJ)": -10.8, "rev-vdW-DF2": -9.6, "RPBE": -15.1, "ωB97M-V on a cluster": -12.5}, "spread_in_decades": 4.4}, {"celsius": 600, "log10_per_second": {"r²SCAN+rVV10": -5.5, "CCSD(T) on a cluster": -7.6, "HSE06-D3(BJ)": -5.7, "rev-vdW-DF2": -4.9, "RPBE": -8.2, "ωB97M-V on a cluster": -6.7}, "spread_in_decades": 2.7}]}, {"of": "From the adsorbed complex over the saddle. The molecule can desorb instead, so this doesn't rank gases by how readily they react.", "rates": [{"celsius": 25, "log10_per_second": {"r²SCAN+rVV10": -16.9, "CCSD(T) on a cluster": -23.2, "HSE06-D3(BJ)": -17.7, "rev-vdW-DF2": -15.3, "RPBE": -19.4, "ωB97M-V on a cluster": -20.6}, "spread_in_decades": 7.9}, {"celsius": 250, "log10_per_second": {"r²SCAN+rVV10": -4.8, "CCSD(T) on a cluster": -8.4, "HSE06-D3(BJ)": -5.2, "rev-vdW-DF2": -3.9, "RPBE": null, "ωB97M-V on a cluster": -6.9}, "spread_in_decades": 4.5}, {"celsius": 600, "log10_per_second": {"r²SCAN+rVV10": 1.7, "CCSD(T) on a cluster": -0.5, "HSE06-D3(BJ)": 1.4, "rev-vdW-DF2": 2.2, "RPBE": null, "ωB97M-V on a cluster": 0.4}, "spread_in_decades": 2.7}]}, {"of": "Backwards from the path's end over the saddle.", "rates": [{"celsius": 25, "log10_per_second": {"r²SCAN+rVV10": 0.2, "CCSD(T) on a cluster": -3.5, "HSE06-D3(BJ)": -0.5, "rev-vdW-DF2": 1.7, "RPBE": 0.9, "ωB97M-V on a cluster": -2.6}, "spread_in_decades": 5.2}, {"celsius": 250, "log10_per_second": {"r²SCAN+rVV10": 5.4, "CCSD(T) on a cluster": 3.4, "HSE06-D3(BJ)": 5.0, "rev-vdW-DF2": 6.3, "RPBE": 5.9, "ωB97M-V on a cluster": 3.9}, "spread_in_decades": 2.9}, {"celsius": 600, "log10_per_second": {"r²SCAN+rVV10": 8.3, "CCSD(T) on a cluster": 7.0, "HSE06-D3(BJ)": 8.0, "rev-vdW-DF2": 8.8, "RPBE": 8.5, "ωB97M-V on a cluster": 7.3}, "spread_in_decades": 1.8}]}]}, "states": {"about": "All of these are r²SCAN+rVV10's, unless a key names another method. An atom's number is its place in the cell, and a bonded neighbour is any atom within about 1.3 times the sum of the covalent radii, which at a saddle can be a mere contact. Energies count from the surface before the step, with any arriving gas far away. An imaginary wavenumber is from DFT's curvature along a direction that the optimiser's model gave, so its size is roughly a lower limit. Stiff vibrations are the harmonic ones above 1300 cm⁻¹, of the atoms around the reacting bonds alone. A slab's gap and edges are those of the whole thin slab at its k-points, surface states and underside included, so they aren't the material's own. Where a molecule has no bound empty level, its LUMO is a state of its box. The dipole is the whole cell's, and is positive where its positive end is on top. Bader's charges are from VASP's smooth valence density, in basins that critic2 found, and in tests lay up to 0.23 e from those of our DFT code (about 6% of Si's, and 10% of H's). ", "in_order": [{"state": "the surface before the step", "is": "a minimum", "lengths_Å": {"Si81–O85": 1.6}, "bonded_neighbours_Å": {"Si81": "F112 1.57, F111 1.58, O85 1.60, O78 1.60", "O85": "Si81 1.60, Si61 1.61"}, "bader_charges_e": {"Si81": 3.28, "O85": -1.62}, "gap_eV": {"r²SCAN+rVV10": 6.61, "HSE06-D3(BJ)": 7.72}, "band_edges_from_the_vacuum_eV": {"r²SCAN+rVV10": {"highest_filled": -8.2, "lowest_empty": -1.59}, "HSE06-D3(BJ)": {"highest_filled": -9.14, "lowest_empty": -1.41}}, "dipole_e_Å": -0.17, "angles_deg": {"Si81–O85–Si61": 159}}, {"state": "the arriving gas", "is": "a molecule of H₂S", "lengths_Å": {"S114–H115": 1.34}, "stiff_vibrations_per_cm": [2692, 2705], "bonded_neighbours_Å": {"S114": "H115 1.34, H116 1.34", "H115": "S114 1.34"}, "bader_charges_e": {"S114": 0.12, "H115": -0.06}, "homo_lumo_gap_eV": {"r²SCAN+rVV10": 6.15, "HSE06-D3(BJ)": 6.45}}, {"state": "the adsorbed complex", "is": "a minimum off the path, the lowest that was found with the gas whole, which may lie at another site", "energy_eV": -0.49, "lengths_Å": {"S114–H115": 1.34, "S114–H102": 2.2, "H116–O97": 2.14}, "stiff_vibrations_per_cm": [2602, 2684], "bonded_neighbours_Å": {"O97": "H101 0.97, Si73 1.62", "H102": "O98 0.99", "S114": "H115 1.34, H116 1.35", "H115": "S114 1.34", "H116": "S114 1.35"}, "bader_charges_e": {"O97": -1.5, "H102": 0.66, "S114": 0.05, "H115": -0.03, "H116": 0.04, "sum over the atoms from the gas": 0.06}, "gap_eV": {"r²SCAN+rVV10": 5.43, "HSE06-D3(BJ)": 6.21}, "dipole_e_Å": -0.29}, {"state": "the path's start", "is": "a minimum", "energy_eV": 0.62, "lengths_Å": {"Si81–S114": 2.42, "O85–H115": 2.58, "S114–H115": 1.35, "Si81–O85": 1.67}}, {"state": "the saddle", "is": "a saddle", "energy_eV": 1.26, "lengths_Å": {"Si81–S114": 2.28, "O85–H115": 1.32, "S114–H115": 1.56, "Si81–O85": 1.83}, "angles_deg": {"H115–S114–Si81": 66, "O85–Si81–S114": 78, "S114–H115–O85": 130, "Si81–O85–H115": 86}, "imaginary_wavenumber_per_cm": 973, "stiff_vibrations_per_cm": [1550, 2612], "bonded_neighbours_Å": {"Si81": "F111 1.60, F112 1.68, O78 1.62, O85 1.83, S114 2.28", "O85": "Si61 1.64, Si81 1.83", "S114": "H116 1.35, H115 1.56, Si81 2.28", "H115": "S114 1.56"}, "bader_charges_e": {"Si81": 3.16, "O85": -1.52, "S114": -0.43, "H115": 0.43, "sum over the atoms from the gas": 0.05}, "gap_eV": {"r²SCAN+rVV10": 6.48, "HSE06-D3(BJ)": 7.44}, "dipole_e_Å": -0.02}, {"state": "the path's end", "is": "a minimum", "energy_eV": 0.41, "lengths_Å": {"Si81–S114": 2.1, "O85–H115": 0.96, "S114–H115": 3.01, "Si81–O85": 2.83}, "stiff_vibrations_per_cm": [2503, 3780], "bonded_neighbours_Å": {"Si81": "F111 1.58, F112 1.60, O78 1.60, S114 2.10", "O85": "H115 0.96, Si61 1.64", "S114": "H116 1.36, Si81 2.10", "H115": "O85 0.96"}, "bader_charges_e": {"Si81": 3.12, "O85": -1.44, "S114": -0.72, "H115": 0.65, "sum over the atoms from the gas": 0.01}, "gap_eV": {"r²SCAN+rVV10": 5.96, "HSE06-D3(BJ)": 6.7}, "dipole_e_Å": -0.02}]}, "structures": {"about": "Positions in Å of the reacting groups and the atoms that hold them, with the vacuum along +z. The minima and saddles are r²SCAN+rVV10's. The slab is periodic in its plane, so two bonded atoms may be printed a cell apart.", "the path's start": "Si61 7.34 14.10 11.89; O78 3.89 13.44 12.29; Si81 4.80 13.39 13.63; O85 6.30 13.39 12.89; F111 4.96 14.76 14.43; F112 3.52 12.88 14.60; S114 5.80 11.54 14.85; H115 6.60 11.03 13.89; H116 4.86 10.59 14.69", "the saddle": "Si61 7.39 14.09 11.88; O78 3.97 13.38 12.26; Si81 4.71 13.41 13.69; O85 6.37 13.31 12.91; F111 5.04 14.82 14.36; F112 3.30 13.18 14.57; S114 5.68 11.68 14.83; H115 6.58 12.29 13.72; H116 5.16 10.74 14.02", "the path's end": "Si61 7.50 13.98 11.82; O78 3.67 13.24 12.49; Si81 4.10 13.24 14.04; O85 6.58 12.96 12.71; F111 5.08 14.44 14.36; F112 2.86 13.64 14.97; S114 4.66 11.37 14.80; H115 7.06 12.34 13.27; H116 4.83 10.85 13.56"}, "notes_on_the_results": {"doubts": ["The path's start lies 1.10 eV above the adsorbed complex. No path up to it was converged, so a higher saddle may lie there."]}, "run_times": ["search for the lowest product with the learned potential PET-MAD and D3(BJ), 2 runs (113 to 116 atoms): 424 to 474 s each on 16 vCPUs (AMD EPYC, Intel Xeon).", "relaxations with the learned potential PET-MAD and D3(BJ) (113 atoms): 510 s on 8 vCPUs (AMD EPYC).", "search for the step's paths with the learned potential PET-MAD and D3(BJ) (116 atoms): 2,652 s on 16 vCPUs (AMD EPYC).", "starts for a second search with the learned potential PET-MAD and D3(BJ) (116 atoms): 576 s on 8 vCPUs (AMD EPYC).", "searches for saddles and their ends with a learned potential, and not DFT (116 atoms): 16 s on one shared H100.", "single points on a second search's paths with the learned potential PET-MAD and D3(BJ) (116 atoms): 149 s on 4 vCPUs (AMD EPYC).", "first guesses at the step's saddles with the learned potential PET-MAD and D3(BJ) (116 atoms): 725 s on 16 vCPUs (AMD EPYC).", "relaxations with a learned potential, and not DFT (116 atoms): 65 s on one shared H100.", "checks of the proposed structures with the learned potential PET-MAD and D3(BJ) (116 atoms): 51 s on 8 vCPUs (Intel Xeon).", "single points of a molecule or a capped cluster in HSE06-D3(BJ), ωB97M-V, r²SCAN+rVV10, in a triple-zeta basis, in PySCF, 5 runs (3 to 13 atoms): 10 to 82 s each on 8 vCPUs (AMD EPYC, Intel Xeon).", "CCSD(T) of a molecule or a capped cluster in a triple-zeta basis, with MP2 in a quadruple-zeta one, in PySCF, 2 runs (3 to 10 atoms): 8 to 132 s each on 8 vCPUs (AMD EPYC, Intel Xeon).", "CCSD(T) of a molecule or a capped cluster in a triple-zeta basis, with MP2 in a quadruple-zeta one, in PySCF, 3 runs (13 atoms): 185 to 238 s each on 16 vCPUs (AMD EPYC)."]}